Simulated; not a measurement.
{"formula": "KYbW2O8", "space_group": "C2/c", "property": "a calculation that gave no result", "of": "the phonon spectrum, its stability, and the vibrational entropy and zero-point energy", "method": {"name": "harmonic phonons, starting from the crystal as relaxed in r²SCAN", "program": "dft", "settings": {"functional": "r2SCAN"}, "in_general": "Force constants come from frozen waves, after relaxing the crystal again if the functional is another, and the LO–TO splitting from Born charges. Anharmonicity is left out, so a structure that heat keeps stable can have imaginary modes. Soft modes depend strongly on the cell, and therefore on the functional. Nine in ten simple crystals' entropies lie within 6% of measured ones (76 tests; CRC Handbook; Robie and Hemingway, 1995). The DFT code gives the forces and Born charges. Our own scripts find the force constants and frequencies at the calculated wavevectors. phonopy interpolates between them, and the scripts sum over its modes."}, "notes": ["Its times may leave out other runs that it had begun."], "structure": {"cell": {"a": 10.636, "b": 10.266, "c": 7.495, "beta": 130.81}, "sites": [["K", "4e", 0, 0.201, 0.25], ["Yb", "4e", 0, 0.7729, 0.25], ["W", "8f", 0.1978, 0.5002, 0.7349], ["O", "8f", 0.0221, 0.3907, 0.9671], ["O", "8f", 0.1255, 0.0837, 0.689], ["O", "8f", 0.1917, 0.4243, 0.4439], ["O", "8f", 0.2209, 0.1578, 0.1229]], "relaxed_in": "r²SCAN", "starting_structure": "a calculated one from the Materials Project"}, "notes_on_the_results": {"notes": ["It was stopped before it finished."]}, "run_times": {"this_calculation": ["r²SCAN single point, 76 runs (spin-polarised): from 12 min to 78 min (both of those: 48 atoms, 48 k-points) on 16 vCPUs, summing to 43 h.", "r²SCAN single point, 252 runs (spin-polarised): from 9.1 min (48 atoms, 48 k-points) to 3.4 h (96 atoms, 24 k-points) on 32 vCPUs, summing to 268 h.", "r²SCAN single point, with its SCF unconverged, 473 runs (spin-polarised): from 7.4 min (48 atoms, 48 k-points) to 3.1 h (96 atoms, 24 k-points) on 16 vCPUs, summing to 378 h.", "PBEsol+U single point, 3 runs (48 atoms, spin-polarised): from 49 s (18 k-points) to 5.0 min (75 k-points) on 16 vCPUs, summing to 7.3 min.", "PBEsol+U search for the lowest filling of the orbitals (48 atoms, 4 k-points, spin-polarised, light settings): 7.8 min on 16 vCPUs (AMD EPYC).", "PBEsol+U relaxation, with its SCF unconverged (48 atoms, 18 k-points, spin-polarised, 10 steps): 22 min on 16 vCPUs (Intel Xeon).", "PBEsol+U relaxation (48 atoms, 18 k-points, spin-polarised, 11 steps): 28 min on 16 vCPUs (AMD EPYC).", "PBEsol+U single point with band energies, 3 runs (48 atoms, 75 k-points, spin-polarised): from 2.7 min (bands at 54 k-points) to 3.0 min (bands at 96 k-points) on 16 vCPUs (AMD EPYC), summing to 8.6 min.", "Together these used 15337 vCPU-hours."]}}